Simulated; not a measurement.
{"material": "amorphous Ba₁₀Te₉₀ oxide", "nominal_atomic_percent": {"Ba": 3.45, "O": 65.52, "Te": 31.03}, "how_its_cells_were_made": "The learned potential PET-MAD-S 1.6 cooled 6 melts of about 100 atoms (starting temperature 2700 to 3200 K) at 60 to 70 K/ps, with its pressure corrected to DFT's, to 45% of their starting temperature, and then to 300 K in a few ps. VASP, in r²SCAN+rVV10 without spin, then relaxed each glass's atoms and volume at 0 K. Springs kept the hot anions from pairing. So fast a quench leaves more disorder than a real glass has, and the composition may really crystallise or unmix.", "cells": 6, "density": {"method": "The volume that VASP's r²SCAN+rVV10 gave after the learned potential's quench.", "known_error": "It was 4% from the measured density (root mean square) in 45 oxide glasses and dense films.", "g_per_cm3": 5.53}, "thermal_conductivity": {"method": "Calculated by the harmonic theory of Allen and Feldman, in r²SCAN+rVV10 without spin, by our plane-wave PAW DFT code. That relaxed each cell's atoms again at its volume, to 0.003 eV/Å, and found its force constants by perturbation theory, at 500 eV and Γ. They were interpolated to 4×4×4 wavevectors, with the long-ranged forces of the Born charges. A mode's diffusivity sums its couplings to the others by the heat flux, and we gave that sum's delta function a Gaussian's standard deviation of 0.84 to 0.9 meV, which is four spacings of the lower half of the modes. The modes have Bose–Einstein statistics, and the structure is frozen at every temperature. Anharmonicity, the long free paths of sound waves, any electrons' heat and a film's interfaces are left out.", "known_error": "It usually reads low, and it failed its check on films. For about 55 bulk oxide glasses at room temperature, it gave a median 0.8 of the measured value, and 0.65 to 1.1 for eight in ten. About a quarter of those were measured as diffusivities, which we multiplied by our own heat capacities. For 19 oxide and nitride films the median was 0.8 too, but that range was 0.5 to 1.6, and it predicted the changes between one laboratory's films no better than assuming none. In–Zn and In–Ga–Zn oxides read 0.45 to 0.75, and no oxide of Hf or Zr could be checked. Other temperatures are nearly unchecked, and the cold values can be much lower still, as Si₃N₄'s was at 100 K.", "numerical_tests": "In tests on three to fourteen oxide cells each, other k-points, a higher cutoff or HSE06 moved the value at 300 K by under 2%. Twice the atoms moved Al₂O₃'s by 2%, and SiO₂'s by −1 ± 8%. VASP's force constants, with our own sum, agreed within 3% in two cells.", "cautions": ["Some of these results are doubtful; see the notes after them."], "at_300_k_w_per_m_k": 0.482, "its_standard_error_over_the_cells": 0.01, "by_cell_at_300_k_w_per_m_k": {"1": 0.5, "2": 0.51, "3": 0.532, "4": 0.454, "5": 0.452, "6": 0.447}, "thermal_diffusivity_at_300_k_mm2_per_s": 0.241, "by_temperature_w_per_m_k": {"100 K": 0.29, "150 K": 0.366, "200 K": 0.418, "250 K": 0.455, "300 K": 0.482, "400 K": 0.517, "500 K": 0.536, "600 K": 0.548}, "notes_on_the_results": {"cautions": ["In cells 1 and 6, some interpolated modes away from Γ are imaginary, and are left out."]}}, "minimum_thermal_conductivity": {"method": "Cahill and Pohl's formula, for comparison, with the speeds of sound from Voigt's averages of VASP's r²SCAN+rVV10 elastic constants. For those a learned potential proposed how the ions follow a strain.", "known_error": "For about 75 oxides and nitrides, the value at 300 K was a median 1.0 times the measured one, and 0.7 to 1.6 for eight in ten. Such cells' Young's moduli average about a fifth under the measured ones, so the speeds are probably a tenth low.", "longitudinal_and_transverse_speeds_km_per_s": [3.13, 1.71], "at_300_k_w_per_m_k": 0.54, "at_high_temperature_w_per_m_k": 0.56}, "thermodynamics": {"method": "Our harmonic sums over the same r²SCAN+rVV10 modes of our DFT code, at constant volume.", "known_error": "They weren't checked against measurements. They leave out anharmonicity, expansion, the glass transition and the configurational entropy.", "heat_capacity_j_per_g_k": {"100 K": 0.186, "150 K": 0.252, "200 K": 0.3, "250 K": 0.335, "300 K": 0.361, "400 K": 0.394, "500 K": 0.413, "600 K": 0.425}, "vibrational_entropy_at_300_k_j_per_k_and_mole_of_atoms": 25.3, "zero_point_energy_mev_per_atom": 59.3}, "vibrations": {"method": "Our sums over the same harmonic r²SCAN+rVV10 modes and Allen–Feldman diffusivities of our DFT code, with the cells pooled. A participation ratio is 1 where all atoms share a mode's energy equally.", "known_error": "They weren't checked against measurements. In four cells of various glasses, VASP's wavenumbers agreed within about 5 cm⁻¹ (root mean square). So small a cell describes the lowest band poorly, and overstates a localised mode's participation ratio.", "columns": ["per cent of the modes", "their mean diffusivity in mm²/s", "per cent of the conductivity at 300 K", "their mean participation ratio at Γ", "per cent of the infrared intensity at Γ, by the Born charges of every cell"], "by_wavenumber_per_cm": {"0 to 50": [5.8, 0.494, 14.9, 0.29, 0.9], "50 to 100": [12.4, 0.311, 19.9, 0.3, 2.7], "100 to 150": [11.0, 0.238, 13.3, 0.35, 3.8], "150 to 200": [10.3, 0.203, 10.3, 0.39, 5.4], "200 to 250": [8.7, 0.2, 8.2, 0.35, 8.1], "250 to 300": [7.5, 0.23, 7.8, 0.34, 9.3], "300 to 350": [7.3, 0.216, 6.7, 0.3, 9.5], "350 to 400": [6.0, 0.208, 5.0, 0.25, 7.2], "400 to 450": [4.2, 0.154, 2.5, 0.15, 4.3], "450 to 500": [3.3, 0.1, 1.1, 0.09, 4.6], "500 to 550": [2.6, 0.108, 0.9, 0.08, 6.6], "550 to 600": [3.4, 0.175, 1.7, 0.14, 12.0], "600 to 650": [4.7, 0.228, 2.8, 0.19, 11.4], "650 to 700": [3.8, 0.265, 2.3, 0.2, 6.5], "700 to 750": [4.0, 0.197, 1.6, 0.19, 4.1], "750 to 800": [3.7, 0.124, 0.8, 0.11, 2.9], "800 to 850": [1.2, 0.058, 0.1, 0.04, 0.9]}}, "dielectric_response": {"method": "Perturbation theory in r²SCAN+rVV10 by our DFT code, on a shifted 2×2×2 mesh, with the ions' part from the harmonic modes at Γ. One soft mode can dominate that part in a cell, so these are medians over every cell.", "known_error": "These weren't themselves checked against measurements. In 356 oxide cells both constants were a median 2% above those of a method in VASP, whose static constant erred by about 25% against measured oxides. That one was 1.6 to 1.8 times too high for five of nine films with much La or Zr, and only 0.4 to 0.6 of the four highest measured constants, those of Nb₂O₅, SrTa₂O₆, LaLuO₃ and a bismuth borate.", "electronic_dielectric_constant": 4.43, "static_dielectric_constant": 27.4, "mean_born_charges_e": {"Ba": 2.93, "O": -2.18, "Te": 4.28}}, "run_times": ["r²SCAN+rVV10 relaxation, perturbation theory with a field and Allen–Feldman sums in our DFT code, 6 runs (99 to 101 atoms): 600 to 924 s each on 16 vCPUs (AMD EPYC)."]}